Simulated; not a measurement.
{"formula": "VS2", "space_group": "P-3m1", "property": "Bader charges", "method": {"name": "r²SCAN+rVV10, with Bader's analysis of the density", "program": "our DFT code", "known_error": "In our tests on over 100 crystals, our DFT code's and VASP's mean charges of an element differed by 0.01 e in the median, and by about 0.3 e at most, in perchlorates, where our DFT code's match a calculation with all the electrons."}, "notes": ["A Bader charge is not an oxidation state: in a salt it's usually smaller, and in an alloy it also counts how the atoms share the space.", "Our own script averages the atoms' charges, and gives any maximum of the density on a bond between two like atoms of a non-metal or metalloid to those atoms.", "Electrons between the atoms, as in an electride, count as an atom's unless the density has a maximum there.", "The remaining notes are on the crystal's structure and ground state.", "A real form can lie above another if it is made at high pressure or temperature. DFT can also misrank two forms, as r²SCAN puts rutile above anatase, and hcp Co above bcc.", "r²SCAN+rVV10 can give a metal moments that are too large, or that the real one lacks, and can choose the wrong order."], "caution": "The crystal's structure or ground state is in some doubt; see the notes after the results.", "structure": {"cell": {"a": 3.257, "c": 5.745}, "sites": [["V", "1a", 0, 0, 0], ["S", "2d", "1/3", "2/3", 0.2473]], "relaxed_in": "r²SCAN+rVV10", "starting_structure": "a calculated one from the Alexandria database"}, "values": {"mean_charges_e": {"V": 1.58, "S": -0.79}, "mean_basin_volumes_Å3": {"V": 8.6, "S": 22.1}}, "ground_state": {"method": "r²SCAN+rVV10", "program": "our DFT code", "energy_above_hull_meV_per_atom": 27, "magnetic_order": "ferromagnetic", "kind_of_order_is_decided_in_this_method": false}, "notes_on_the_results": {"notes": ["The remaining notes are on the crystal's structure and ground state.", "The crystal's relaxation moved far from the starting structure.", "The crystal's relaxation began in space group C2/m with 3 atoms in the primitive cell, and ended within 0.03 Å of the higher symmetry of space group P-3m1.", "Another structure of this formula, one from the Materials Project in space group P6_3/mmc, lies 13 meV per atom below the crystal.", "The magnetic order is undecided, since the lowest states are too close to rank with confidence.", "The ground state's bands, in r²SCAN+rVV10, touch or overlap only slightly, and that functional can close a real gap."]}, "run_times": {"this_property": ["Our DFT code, r²SCAN+rVV10 single point with Bader charges (3 atoms, 4,000 k-points, spin-polarised): 27 s on 16 vCPUs (AMD EPYC)."]}}